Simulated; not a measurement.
{"formula": "Ag2PdAuCl6", "space_group": "P1", "property": "refractive index and optical absorption", "method": {"name": "r²SCAN+rVV10 by independent particles, moved to HSE06's gap, without excitons, local fields, phonons or spin–orbit coupling", "program": "dft", "known_error": "We have no test on magnets, and in our tests on 54 other crystals with direct gaps over 1.2 eV, it missed the refractive index measured below the gap by 3% on average."}, "notes": ["The onsets share the error of HSE06's gap. We have no test on such magnets, and in our tests on 44 magnetic insulators of 3d metals HSE06 missed the measured gap by 0.7 eV on average.", "The remaining notes are on the crystal's structure and ground state.", "Without a U, the gap in r²SCAN+rVV10 of a compound with moments on an open d shell can be several times too narrow.", "r²SCAN+rVV10 can choose the wrong magnetic order, or give one to a crystal that really has none."], "caution": "Some of these results are doubtful; see the notes after them.", "structure": {"cell": {"a": 6.132, "b": 6.522, "c": 7.189, "alpha": 74.38, "beta": 68.65, "gamma": 62.32}, "sites": [["Ag", "1a", 0, 0, 0], ["Ag", "1a", 0.2017, 0.4142, 0.4968], ["Pd", "1a", 0.4801, 0.2345, 0.969], ["Au", "1a", 0.4712, 0.737, 0.4768], ["Cl", "1a", 0.0697, 0.7605, 0.7053], ["Cl", "1a", 0.2433, 0.075, 0.2504], ["Cl", "1a", 0.3912, 0.0788, 0.7646], ["Cl", "1a", 0.5857, 0.3824, 0.166], ["Cl", "1a", 0.716, 0.391, 0.689], ["Cl", "1a", 0.8882, 0.69, 0.2657]], "relaxed_in": "r²SCAN+rVV10", "starting_structure": "a calculated one from the Alexandria database"}, "values": {"refractive_index_at_long_wavelengths": 2.36, "electronic_permittivity": 5.59, "refractive_index_at_589_nm": 2.9, "refractive_index_at_589_nm_by_polarisation": {"at 47° from b": 2.3, "at 15° from a": 2.64, "at 39° from c": 3.74}, "birefringence_at_long_wavelengths": 0.422, "birefringence_at_589_nm": 1.44, "abbe_number": null, "onset_of_direct_absorption_at_1_per_μm_eV": 1.44, "onset_above_band_gap_eV": 0.04, "onset_of_direct_absorption_at_10_per_μm_eV": 2.06, "direct_absorption_at_589_nm_per_μm": 14, "efficiency_of_an_ideal_solar_cell_0.5_μm_thick_by_direct_absorption_percent": 27.1}, "ground_state": {"method": "r²SCAN+rVV10", "program": "dft", "energy_above_hull_meV_per_atom": 58, "magnetic_order": "antiferromagnetic", "kind_of_order_is_decided_in_this_method": false}, "notes_on_the_results": {"notes": ["Every transition is moved up by 0.88 eV, which makes the least direct gap 1.44 eV, as in HSE06. The band gap in HSE06 is 1.40 eV, and without phonons nothing is absorbed between the two.", "The transition across r²SCAN+rVV10's least direct gap is weak: its Kane energy 2|p|²/m is 0.04 eV, as a mean over polarisations. No transition at that point up to 3.0 eV higher has a mean Kane energy of 1 eV.", "The polarisations' onsets lie close together: their spread, from where one reaches 1 per μm to where all do, is 0.04 eV.", "Up to 8 eV, the mean ε₂, smoothed by 0.1 eV, has 6 peaks, of which the lowest in energy and the most prominent are 0.85 at 1.5 eV, 3.7 at 2.1 eV, 4.0 at 2.7 eV and 3.1 at 4.0 eV.", "Light of 589 nm lies above the direct gap, so the index there is the real part of a complex one, which we haven't tested and which can change fast with the wavelength. The mean index doesn't rise from 656 nm to 486, where it is 2.69 and 2.63, so it has no Abbe number.", "The mean indices, the absorption, its onsets and the efficiency are from n and k averaged over the three principal polarisations, whose permittivities are the eigenvalues of the complex tensor. The electronic permittivity is the mean of those eigenvalues in the static limit, and so needn't be the mean index squared. At 589 nm the three polarisations have indices of 2.39, 2.59 and 3.73, and coefficients 4πk/λ of 6.3, 8.0 and 27 per μm. The principal polarisations aren't all linear here, so their indices differ from those of linear ones, which give the birefringence. Where the polarisations differ much, a real film or powder can be far from their mean, depending on its grains' size and orientation.", "Sunlight (AM1.5G) offers 32.8 mA/cm² above the band gap of 1.40 eV, of which a film 500 nm thick on a mirror, with no reflection at its front, absorbs 26.8. With only the radiative loss of a perfect absorber with that gap, a film's efficiency would be 27.1%. That is as uncertain as the absorption near the edge.", "The shift exceeds the gap that it corrects, so the strength of the absorption near the edge is uncertain. Where that absorption is strong, the index is uncertain too, even at long wavelengths. In a magnet one shift for all transitions is crude, and those within an ion's own shell, which colour many such crystals, are missing. If p, d or f levels of Au form a band edge, spin–orbit coupling mixes them, which can brighten a weak or forbidden transition, though not one that parity forbids.", "The remaining notes are on the crystal's structure and ground state.", "The magnetic order is undecided, since the lowest states are too close to rank with confidence.", "The gap depends on the order: in r²SCAN+rVV10 and on the same k-points, another state, with a net moment of 1.0 μB per formula unit, has a gap that is 0.09 eV narrower."]}, "run_times": {"this_property": ["HSE06 single point with band energies (20 atoms, 18 k-points, bands at 8 k-points, spin-polarised): 61 s on 16 vCPUs (AMD EPYC).", "r²SCAN+rVV10 single point with independent-particle optics (20 atoms, 90 k-points, 214 bands, k·p interpolation between the k-points, spin-polarised): 6.0 min on 16 vCPUs (Intel Xeon).", "r²SCAN+rVV10 single point with independent-particle optics (20 atoms, 90 k-points, 1 k-point for the optics, 40 empty bands, spin-polarised): 4.2 min on 16 vCPUs (Intel Xeon).", "Together these used 3.0 vCPU-hours."]}}